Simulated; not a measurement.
{"formula": "Sr2IrSnN", "space_group": "P4/mmm", "property": "plasma frequency and Fermi velocity", "method": {"name": "r²SCAN", "program": "The DFT code and BoltzTraP2 26.3.1", "known_error": "In our tests on 28 metals, its plasma frequencies missed the measured ones by 13% in the median and were mostly too high, most of all in the magnets Fe and FeSn, at 1.7 and 2.6 times the measured."}, "notes": ["BoltzTraP2 interpolated the bands from 405 irreducible k-points. The sums over the Fermi surface are at 300 K, without spin–orbit coupling. The plasma frequency is Drude's, unscreened. All electrons are taken to have one mean free path λ, which isn't calculated. Correlations that make electrons heavier are left out."], "values": {"plasma_frequency_eV": 4.44, "rms_fermi_velocity_1e5_m_per_s": 5.24, "resistivity_times_mean_free_path_1e-16_ohm_m2": 15.4, "lowest_plasma_frequency_eV": 4.08, "highest_plasma_frequency_eV": 5.08, "resistivity_times_mean_free_path_along_best_axis_1e-16_ohm_m2": 13.8, "resistivity_times_mean_free_path_along_worst_axis_1e-16_ohm_m2": 16.3}, "structure": {"cell": {"a": 5.658, "c": 3.742}, "sites": [["Sr", "2e", 0, 0.5, 0.5], ["Ir", "1a", 0, 0, 0], ["Sn", "1c", 0.5, 0.5, 0], ["N", "1b", 0, 0, 0.5]], "relaxed_in": "r²SCAN", "starting_structure": "a calculated one from the Alexandria database"}, "ground_state": {"method": "r²SCAN", "program": "dft", "energy_above_hull_meV_per_atom": 128, "magnetic_order": "none"}, "notes_on_the_results": {"notes": ["The plasma frequency is 4.08 eV in the ab plane and 5.08 along c, with a root mean square of 4.44. On their own k-mesh, these sums have 0.66 states per eV and atom at the Fermi level.", "The resistivity times λ is 16.3 × 10⁻¹⁶ Ω m² in the ab plane and 13.8 along c, with a harmonic mean of 15.4."]}, "run_times": {"this_property": ["r²SCAN single point with band energies, 4 runs (5 atoms, 350 k-points): from 10 s (bands at 74 k-points) to 16 s (bands at 320 k-points) on 4 vCPUs (AMD EPYC), summing to 52 s.", "r²SCAN single point with band energies (5 atoms, 350 k-points, bands at 405 k-points): 6 s on 16 vCPUs (AMD EPYC).", "BoltzTraP2, band interpolation and Boltzmann transport, 3 runs (5 atoms): from 9 s (5 bands, 175 irreducible k-points) to 10 s (4 bands, 74 irreducible k-points) on 4 vCPUs (Intel Xeon), summing to 28 s.", "Together these used 6.9 vCPU-minutes."]}}